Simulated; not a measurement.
{"material": "amorphous Al₇₄B₂₆ oxide", "nominal_atomic_percent": {"Al": 29.6, "B": 10.4, "O": 60.0}, "how_its_cells_were_made": "The learned potential PET-MAD-S 1.6 cooled 6 melts of about 100 atoms (starting temperature 3400 to 3700 K) at 93 to 100 K/ps, with its pressure corrected to DFT's, to 45% of their starting temperature, and then to 300 K in a few ps. VASP, in r²SCAN+rVV10 without spin, then relaxed each glass's atoms and volume at 0 K. Springs kept the hot anions from pairing. So fast a quench leaves more disorder than a real glass has, and the composition may really crystallise or unmix.", "cells": 6, "density": {"method": "The volume that VASP's r²SCAN+rVV10 gave after the learned potential's quench.", "known_error": "It was 4% from the measured density (root mean square) in 45 oxide glasses and dense films.", "g_per_cm3": 2.93}, "thermal_conductivity": {"method": "Calculated by the harmonic theory of Allen and Feldman, in r²SCAN+rVV10 without spin, by our plane-wave PAW DFT code. That relaxed each cell's atoms again at its volume, to 0.003 eV/Å, and found its force constants by perturbation theory, at 500 eV and Γ. They were interpolated to 4×4×4 wavevectors, with the long-ranged forces of the Born charges. A mode's diffusivity sums its couplings to the others by the heat flux, and we gave that sum's delta function a Gaussian's standard deviation of 1.6 to 1.7 meV, which is four spacings of the lower half of the modes. The modes have Bose–Einstein statistics, and the structure is frozen at every temperature. Anharmonicity, the long free paths of sound waves, any electrons' heat and a film's interfaces are left out.", "known_error": "It usually reads low, and it failed its check on films. For about 55 bulk oxide glasses at room temperature, it gave a median 0.8 of the measured value, and 0.65 to 1.1 for eight in ten. About a quarter of those were measured as diffusivities, which we multiplied by our own heat capacities. For 19 oxide and nitride films the median was 0.8 too, but that range was 0.5 to 1.6, and it predicted the changes between one laboratory's films no better than assuming none. In–Zn and In–Ga–Zn oxides read 0.45 to 0.75, and no oxide of Hf or Zr could be checked. Other temperatures are nearly unchecked, and the cold values can be much lower still, as Si₃N₄'s was at 100 K.", "numerical_tests": "In tests on three to fourteen oxide cells each, other k-points, a higher cutoff or HSE06 moved the value at 300 K by under 2%. Twice the atoms moved Al₂O₃'s by 2%, and SiO₂'s by −1 ± 8%. VASP's force constants, with our own sum, agreed within 3% in two cells.", "cautions": ["Some of these results are doubtful; see the notes after them."], "at_300_k_w_per_m_k": 1.24, "its_standard_error_over_the_cells": 0.04, "by_cell_at_300_k_w_per_m_k": {"1": 1.08, "2": 1.29, "3": 1.32, "4": 1.32, "5": 1.25, "6": 1.19}, "thermal_diffusivity_at_300_k_mm2_per_s": 0.527, "by_temperature_w_per_m_k": {"100 K": 0.486, "150 K": 0.759, "200 K": 0.969, "250 K": 1.13, "300 K": 1.24, "400 K": 1.39, "500 K": 1.48, "600 K": 1.54}, "notes_on_the_results": {"cautions": ["In cells 3 and 4, halving or doubling the Gaussian changes the value at 100 K by 11%."]}}, "minimum_thermal_conductivity": {"method": "Cahill and Pohl's formula, for comparison, with the speeds of sound from Voigt's averages of VASP's r²SCAN+rVV10 elastic constants. For those a learned potential proposed how the ions follow a strain.", "known_error": "For about 75 oxides and nitrides, the value at 300 K was a median 1.0 times the measured one, and 0.7 to 1.6 for eight in ten. Such cells' Young's moduli average about a fifth under the measured ones, so the speeds are probably a tenth low.", "longitudinal_and_transverse_speeds_km_per_s": [7.85, 4.41], "at_300_k_w_per_m_k": 1.4, "at_high_temperature_w_per_m_k": 1.9}, "thermodynamics": {"method": "Our harmonic sums over the same r²SCAN+rVV10 modes of our DFT code, at constant volume.", "known_error": "They weren't checked against measurements. They leave out anharmonicity, expansion, the glass transition and the configurational entropy.", "heat_capacity_j_per_g_k": {"100 K": 0.232, "150 K": 0.406, "200 K": 0.563, "250 K": 0.695, "300 K": 0.803, "400 K": 0.96, "500 K": 1.06, "600 K": 1.13}, "vibrational_entropy_at_300_k_j_per_k_and_mole_of_atoms": 12.4, "zero_point_energy_mev_per_atom": 102.0}, "vibrations": {"method": "Our sums over the same harmonic r²SCAN+rVV10 modes and Allen–Feldman diffusivities of our DFT code, with the cells pooled. A participation ratio is 1 where all atoms share a mode's energy equally.", "known_error": "They weren't checked against measurements. In four cells of various glasses, VASP's wavenumbers agreed within about 5 cm⁻¹ (root mean square). So small a cell describes the lowest band poorly, and overstates a localised mode's participation ratio.", "columns": ["per cent of the modes", "their mean diffusivity in mm²/s", "per cent of the conductivity at 300 K", "their mean participation ratio at Γ", "per cent of the infrared intensity at Γ, by the Born charges of every cell"], "by_wavenumber_per_cm": {"0 to 100": [2.4, 1.241, 9.3, 0.32, 0.2], "100 to 200": [10.2, 0.71, 21.8, 0.46, 1.2], "200 to 300": [13.1, 0.613, 22.5, 0.47, 2.9], "300 to 400": [13.1, 0.545, 17.9, 0.47, 6.0], "400 to 500": [10.7, 0.487, 11.4, 0.45, 8.3], "500 to 600": [10.5, 0.385, 7.4, 0.42, 11.4], "600 to 700": [11.3, 0.278, 4.7, 0.36, 18.0], "700 to 800": [9.5, 0.264, 3.0, 0.3, 13.2], "800 to 900": [6.4, 0.239, 1.4, 0.2, 9.6], "900 to 1000": [4.2, 0.157, 0.5, 0.12, 4.3], "1000 to 1100": [2.6, 0.068, 0.1, 0.07, 3.5], "1100 to 1200": [1.0, 0.087, 0.0, 0.05, 3.0], "1200 to 1300": [1.5, 0.093, 0.0, 0.05, 5.2], "1300 to 1400": [1.1, 0.087, 0.0, 0.04, 4.0], "1400 to 1500": [1.3, 0.076, 0.0, 0.03, 5.3], "1500 to 1600": [0.9, 0.1, 0.0, 0.03, 3.9]}}, "dielectric_response": {"method": "Perturbation theory in r²SCAN+rVV10 by our DFT code, on a shifted 2×2×2 mesh, with the ions' part from the harmonic modes at Γ. One soft mode can dominate that part in a cell, so these are medians over every cell.", "known_error": "These weren't themselves checked against measurements. In 356 oxide cells both constants were a median 2% above those of a method in VASP, whose static constant erred by about 25% against measured oxides. That one was 1.6 to 1.8 times too high for five of nine films with much La or Zr, and only 0.4 to 0.6 of the four highest measured constants, those of Nb₂O₅, SrTa₂O₆, LaLuO₃ and a bismuth borate.", "electronic_dielectric_constant": 2.71, "static_dielectric_constant": 7.07, "mean_born_charges_e": {"Al": 2.79, "B": 2.24, "O": -1.76}}, "run_times": ["r²SCAN+rVV10 relaxation, perturbation theory with a field and Allen–Feldman sums in our DFT code, 6 runs (100 atoms): 298 to 372 s each on 16 vCPUs (AMD EPYC)."]}